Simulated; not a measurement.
{"formula": "C9H10BrNO4S", "space_group": "P-1", "property": "spin–orbit splittings at the band edges", "method": {"name": "r²SCAN with spin–orbit coupling", "program": "dft", "known_error": "In our tests on 11 semiconductors with no atom heavier than tellurium, r²SCAN's split-off energies were typically 5% under the measured ones (in Carrier and Wei, arXiv:cond-mat/0403409), while its gaps are usually too narrow, and its spin splittings have had only one test against measurement (Sakano et al., arXiv:1205.3005)."}, "notes": ["The bands, and so the gap, were made self-consistent with spin–orbit coupling, with no atom moved.", "The crystal has an inversion, which with time reversal keeps every level twofold, so no band's spins are split.", "Coordinates of k are in the reciprocal axes of the conventional cell.", "The remaining notes are on the crystal's structure and ground state.", "In a crystal of molecules, the gap in r²SCAN+rVV10 was typically 35 to 45% narrower than by G₀W₀ in our tests."], "values": {"r²SCAN_gap_without_the_coupling_eV": 3.91, "r²SCAN_gap_with_the_coupling_eV": 3.91, "valence_top_at": "zone-boundary point k = (0, 0.5, 0)", "conduction_bottom_at": "zone-boundary point k = (0.5, 0.5, 0.5)", "valence_spin_splitting_meV": 0, "valence_spin_splitting_coefficient_α_eV_Å": 0, "conduction_spin_splitting_meV": 0, "conduction_spin_splitting_coefficient_α_eV_Å": 0}, "structure": {"cell": {"a": 5.954, "b": 6.741, "c": 13.806, "alpha": 85.89, "beta": 80.3, "gamma": 84.91}, "sites": [["C", "2i", 0.0281, 0.1711, 0.1416], ["C", "2i", 0.0599, 0.8433, 0.2208], ["C", "2i", 0.137, 0.0336, 0.2014], ["C", "2i", 0.1226, 0.2125, 0.8194], ["C", "2i", 0.158, 0.8848, 0.8957], ["C", "2i", 0.1853, 0.3301, 0.5612], ["C", "2i", 0.2344, 0.0745, 0.8781], ["C", "2i", 0.299, 0.2287, 0.4702], ["C", "2i", 0.3707, 0.7844, 0.6511], ["H", "2i", 0.0846, 0.3201, 0.1268], ["H", "2i", 0.0824, 0.8566, 0.4353], ["H", "2i", 0.1792, 0.3614, 0.8044], ["H", "2i", 0.1927, 0.4905, 0.5462], ["H", "2i", 0.2773, 0.0755, 0.2343], ["H", "2i", 0.1939, 0.7546, 0.6519], ["H", "2i", 0.2885, 0.2862, 0.6192], ["H", "2i", 0.3791, 0.1144, 0.9086], ["H", "2i", 0.3895, 0.9437, 0.6515], ["H", "2i", 0.436, 0.7064, 0.7138], ["O", "2i", 0.1396, 0.4765, 0.2856], ["O", "2i", 0.2173, 0.1013, 0.4324], ["O", "2i", 0.4173, 0.7247, 0.3002], ["O", "2i", 0.5026, 0.2955, 0.438], ["N", "2i", 0.0509, 0.7211, 0.4137], ["S", "2i", 0.1861, 0.6754, 0.3038], ["Br", "2i", 0.3178, 0.6913, 0.9711]], "relaxed_in": "r²SCAN+rVV10", "starting_structure": "a measured one from the Crystallography Open Database"}, "ground_state": {"method": "r²SCAN+rVV10", "program": "dft", "energy_above_hull_meV_per_atom": 276, "magnetic_order": "none"}, "notes_on_the_results": {"notes": ["Without the coupling, neither edge is a threefold level that lies clear of the other bands, so no split-off energy is given.", "The remaining notes are on the crystal's structure and ground state.", "Its volume ends 6% smaller than in the measured structure from which it began. The calculation leaves out thermal and zero-point expansion."]}, "run_times": {"this_property": ["r²SCAN single point, 2 runs (52 atoms): 10 s (24 k-points) and 17 s (80 k-points) on 16 vCPUs (AMD EPYC).", "r²SCAN single point with band energies, 2 runs (52 atoms, 24 k-points): 28 s (bands at 52 k-points) and 58 s (bands at 87 k-points) on 16 vCPUs (Intel Xeon).", "r²SCAN+SOC single point with band energies (52 atoms, 24 k-points, with a search for the band edges over many further k-points): 41 s on 16 vCPUs (Intel Xeon).", "Together these used 41 vCPU-minutes."]}}